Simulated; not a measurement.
{"formula": "RhZr3S6", "space_group": "R-3", "property": "orbital make-up of the electronic states", "method": {"name": "r²SCAN, with Löwdin's projections of the states", "program": "our DFT code", "known_error": "In our tests on 61 crystals, our DFT code and VASP agreed within 0.05 eV on a centre and 1 point on a share nine times in ten, but another choice of orbitals often changes a share by 10 to 60% of itself, and typically moves a centre by 0.1 eV, or by 0.3 for an early metal's d and 0.7 for a metal's p."}, "notes": ["Our DFT code projects the states on free atoms' orbitals, made orthogonal by Löwdin's method, and our own script averages over energy, so counts and shares are approximate.", "A shell's centre is the mean energy of the middle 80% of its filled states, over all its element's atoms, and its marks are the means around their 10% and 90% points. Its count includes its share of the bonds, so a formally empty shell has one too.", "Energies are from the Fermi level, and states are counted down to −12 eV, or −17 for Zr 4d and S 3p. A shell may have gaps between its marks, so its centre is a mean and needn't be a level. Weight in a distant band can pull a mark far out, and the centre too.", "Densities of states are of both spins, and are converged to about 5%, except beside narrow peaks and in dips. Those at the Fermi level are averaged over about 0.1 eV, so beside a steep edge they take in its tail.", "The rest of the states lies in shells that aren't named, such as most elements' outer s, or in no orbital, as between the atoms. Most metals' empty p shells aren't projected on, so their neighbours' counts and shares take in part of that weight.", "The remaining notes are on the crystal's structure and ground state.", "r²SCAN can give a metal moments that are too large, or that the real one lacks, and can choose the wrong order."], "caution": "The crystal's structure or ground state is in some doubt; see the notes after the results.", "structure": {"cell": {"a": 6.255, "c": 17.584}, "sites": [["Rh", "3a", 0, 0, 0], ["Zr", "3b", 0, 0, 0.5], ["Zr", "6c", 0, 0, 0.1737], ["S", "18f", 0.0053, 0.3269, 0.0805]], "relaxed_in": "r²SCAN", "starting_structure": "a calculated one from the Alexandria database"}, "values": {"filled_shells": {"Rh 4d": {"electrons_per_atom": 8.0, "centre_eV": -2.78, "lower_mark_eV": -5.5, "upper_mark_eV": -0.9}, "Zr 4d": {"electrons_per_atom": 2.8, "centre_eV": null, "lower_mark_eV": null, "upper_mark_eV": -0.6}, "S 3p": {"electrons_per_atom": 4.5, "centre_eV": -4.16, "lower_mark_eV": -5.9, "upper_mark_eV": -2.2}}, "states_at_the_fermi_level_per_eV_per_atom": 0.31, "mean_states_per_eV_per_atom_in_ranges_from_the_fermi_level": {"−1.5 to 0 eV": 0.28, "−0.3 to 0 eV": 0.32, "0 to 0.3 eV": 0.38, "0 to 1.5 eV": 0.49}, "shares_at_the_fermi_level_percent": {"Zr 4d": 50, "Rh 4d": 25, "S 3p": 18, "the rest": 7}, "states_at_the_fermi_level_per_eV_per_atom_of_its_element": {"Rh 4d": 0.78, "Zr 4d": 0.51, "S 3p": 0.094}}, "ground_state": {"method": "r²SCAN", "program": "our DFT code", "energy_above_hull_meV_per_atom": 40, "magnetic_order": "antiferromagnetic"}, "notes_on_the_results": {"notes": ["Part of Zr 4d lies far down, among the s bands, which pull its lower mark down to −10.6 eV, and can pull its centre too, which comes out at −4.07 eV, so neither is given as a value.", "Within 1.5 eV of the Fermi level the density of states, per eV and atom and averaged over about 0.1 eV, is highest (0.75) at +1.05 eV. It stays above half of that from +0.43 to +1.38 eV. Unaveraged, it is under 0.002, as in a gap or a very light band, from about −1.12 to −0.87 eV.", "The remaining notes are on the crystal's structure and ground state.", "The ground state leaves out spin–orbit coupling, which is strong on Rh, and can change or remove the moments, and with them the order and any gap."]}, "run_times": {"this_property": ["Our DFT code, r²SCAN single point with density of states (20 atoms, 7×7×7 k-mesh, 12×12×12 k-mesh for the density of states, spin-polarised): 2.1 min on 16 vCPUs (AMD EPYC)."]}}